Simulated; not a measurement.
{"formula": "Rb3Ce2HgS6", "space_group": "C2/m", "property": "relaxed structure and formation energy", "method": {"name": "r²SCAN+rVV10", "program": "dft", "known_error": "On compounds with a large volume per atom in our tests, it missed measured formation enthalpies by 0.06 eV per atom and volumes by 1.7% on average. Its competing phases and elements may have used any of our builds. Put on one zero, their energies agreed within 0.13 meV per atom in nine of ten, but about one magnetic run in fifty ended in another state."}, "notes": ["The values with spin–orbit coupling rest on a further run, with no atom moved and the spins started along c. All the others leave it out.", "The hull is built from a list of measured and predicted phases of these elements, in the same method. Most of those were relaxed by a learned potential and then loosely by DFT, which in a few left the potential's cell as it was.", "The states at the Fermi level are averaged over about 0.1 eV.", "A label such as Rb1 counts that element's sites, in the structure's order.", "Our list of phases has no other structure of this formula, so none was compared.", "r²SCAN leaves the 4f electron of trivalent Ce at the Fermi level, which can make an insulator a metal. A partly filled 4f shell has several states in r²SCAN, and a calculation can end in one that is up to 0.1 eV per atom above the lowest.", "r²SCAN+rVV10 can give a metal moments that are too large, or that the real one lacks, and can choose the wrong order.", "The moment on Ce is the spin alone, without the orbital moment, which opposes the spin and is usually larger."], "caution": "Some of these results are doubtful; see the notes after them.", "structure": {"cell": {"a": 7.008, "b": 12.893, "c": 7.85, "beta": 105.81}, "sites": [["Rb", "2a", 0, 0, 0], ["Rb", "4g", 0, 0.3467, 0], ["Ce", "4h", 0, 0.1716, 0.5], ["Hg", "2d", 0, 0.5, 0.5], ["S", "4i", 0.2492, 0, 0.6726], ["S", "8j", 0.2504, 0.1839, 0.289]], "relaxed_in": "r²SCAN+rVV10", "before_relaxation": {"source": "a calculated one from the Alexandria database", "space_group": "C2/m", "cell": {"a": 7.074, "b": 13.115, "c": 7.925, "beta": 105.66}, "sites": [["Rb", "2a", 0, 0, 0], ["Rb", "4g", 0, 0.3446, 0], ["Ce", "4h", 0, 0.1718, 0.5], ["Hg", "2d", 0, 0.5, 0.5], ["S", "4i", 0.2465, 0, 0.6704], ["S", "8j", 0.2498, 0.1856, 0.2912]]}}, "values": {"formation_energy_eV_per_atom": -1.625, "energy_above_hull_meV_per_atom": 45, "cohesive_energy_eV_per_atom": 4.16, "band_gap_eV": 0.0, "states_at_fermi_level_per_eV_per_atom": 0.9, "unenhanced_sommerfeld_coefficient_mJ_per_K2_per_mol_of_atoms": 2.12, "density_g_per_cm3": 4.52, "volume_Å3_per_atom": 28.44, "magnetic_order": "antiferromagnetic", "kind_of_order_is_decided_in_this_method": false, "net_moment_μB_per_formula_unit": 0.0, "formation_energy_with_spin_orbit_eV_per_atom": -1.626, "band_gap_with_spin_orbit_eV": 0.0, "states_at_fermi_level_with_spin_orbit_per_eV_per_atom": 0.9, "dimensions_of_bonding": 3, "is_polar": false, "nearest_neighbours_Å": {"Hg–S": 2.49, "Ce–S": 2.73, "Rb–S": 3.24}, "neighbours": {"Rb1": "6 S (4 at 3.42 and 2 at 3.48 Å) [RbS₆ octahedron, angles 77 to 103°]", "Rb2": "6 S (4 at 3.24 and 2 at 3.34 Å) [RbS₆ octahedron, angles 74 to 110°]", "Ce": "6 S (2 at 2.73, 2 at 2.77 and 2 at 2.91 Å) [CeS₆ octahedron, angles 81 to 100°]", "Hg": "6 S (2 at 2.49 and 4 at 3.14 Å, the nearest two 180° apart)", "S1": "1 Hg at 2.49 Å, 2 Ce at 2.91 Å and 3 Rb (2 at 3.34 and 1 at 3.48 Å)", "S2": "2 Ce at 2.73 and 2.77 Å (95° apart), 1 Hg at 3.14 Å and 3 Rb (2 at 3.24 and 1 at 3.42 Å)"}, "shortest_distances_of_other_pairs_Å": {"Rb–Rb": 3.95}, "lowest_mixture_of_other_formulas": [{"formula": "RbCeS2", "space_group": "R-3m", "share_of_atoms": 0.444, "formation_energy_eV_per_atom": -2.128, "structure_is_from": "the Materials Project"}, {"formula": "Rb2Hg3S4", "space_group": "Ibam", "share_of_atoms": 0.25, "formation_energy_eV_per_atom": -0.713, "structure_is_by_analogy": true}, {"formula": "Rb2CeS3", "space_group": "C2/m", "share_of_atoms": 0.222, "formation_energy_eV_per_atom": -1.811, "structure_is_from": "Alexandria"}, {"formula": "RbCe2S6", "space_group": "Immm", "share_of_atoms": 0.083, "formation_energy_eV_per_atom": -1.725, "structure_is_by_analogy": true}], "energy_above_that_mixture_meV_per_atom": 45}, "notes_on_the_results": {"notes": ["DFT reaches this structure both by itself and after a learned potential has taken the relaxation's first steps. No distortion of lower symmetry was looked for, except any that an order of spins or orbitals brings, so the crystal may be unstable against one.", "Through its 6 S, Ce shares edges with 3 Ce and 3 Hg. Through its 6 S, Hg shares edges with 6 Ce. That count leaves out Rb.", "The formation energy is relative to bcc Rb, fcc Ce, solid Hg and orthorhombic S₈.", "The magnetic order is undecided, since the states that were compared may fill their orbitals differently.", "Any gap is under 0.05 eV. Its Fermi level lies less than 0.1 eV above a gap of about 1.1 eV, with 2 electrons between them for every 24 atoms, and less than 0.1 eV below a gap of about 0.6 eV, with 2 holes between them for every 24 atoms."]}, "run_times": {"relaxation_and_ground_state": ["The learned potential PET-MAD, first guess at the structure, which DFT may not use (12 atoms): 9 s on 4 vCPUs (Intel Xeon).", "r²SCAN+rVV10 single point, 2 runs (12 atoms, 30 k-points, spin-polarised): 32 to 35 s each on 4 vCPUs (Intel Xeon).", "r²SCAN+rVV10 single point, 17 runs: from 7 s (12 atoms, 180 k-points, light settings) to 2.4 min (24 atoms, 140 k-points, spin-polarised) on 16 vCPUs (Intel Xeon), summing to 12 min.", "r²SCAN+rVV10 relaxation, 2 runs (12 atoms, spin-polarised): 16 s (45 k-points, 5 steps) and 51 s (108 k-points, 9 steps) on 16 vCPUs (Intel Xeon).", "r²SCAN+rVV10 single point with band energies (24 atoms, 140 k-points, bands at 201 k-points, spin-polarised): 3.9 min on 16 vCPUs (Intel Xeon).", "r²SCAN+rVV10 single point with density of states (24 atoms, 32 k-points, 256-point k-mesh for the density of states, spin-polarised): 3.1 min on 16 vCPUs (Intel Xeon).", "r²SCAN+rVV10+SOC single point with density of states (24 atoms, 32 k-points, 256-point k-mesh for the density of states): 49 min on 16 vCPUs (Intel Xeon).", "Together these used 18 vCPU-hours."]}}